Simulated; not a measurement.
{"formula": "Rb3AcV2O8", "space_group": "P-3m1", "property": "effective masses", "method": {"name": "r²SCAN without spin–orbit coupling or phonons, as the bare bands' conductivity masses, averaged over each edge's carriers at 300 K", "program": "The DFT code and BoltzTraP2 26.3.1"}, "notes": ["A carrier's mass is the harmonic mean over directions.", "The distance to the next band is the least at one k-point, among the states within 0.1 eV of the edge.", "Spin–orbit coupling on its heavy atoms can change the masses markedly.", "The remaining notes are on the crystal's structure and ground state.", "In a chromate or an alkali metal's vanadate, the gap in r²SCAN can be too wide, as four were by 15 to 23% in our tests."], "caution": "Some of these results are doubtful; see the notes after them.", "values": {"electron_mass_mₑ": 1.9, "electron_masses_by_direction_mₑ": {"in the ab plane": 1.6, "along c": 3.0}, "electron_density_of_states_mass_mₑ": 2.8, "effective_density_of_conduction_states_at_300_K_per_cm3": 1.2e+20, "conduction_bottom_at": "Γ", "distance_to_the_next_conduction_band_eV": 0.0, "hole_mass_mₑ": 6.7, "hole_masses_by_direction_mₑ": {"in the ab plane": 5.7, "along c": 10}, "hole_density_of_states_mass_mₑ": 17, "effective_density_of_valence_states_at_300_K_per_cm3": 1.8e+21, "valence_top_at": "M", "distance_to_the_next_valence_band_eV": 0.0}, "structure": {"cell": {"a": 6.221, "c": 8.044}, "sites": [["Rb", "1a", 0, 0, 0], ["Rb", "2d", "1/3", "2/3", 0.3005], ["Ac", "1b", 0, 0, 0.5], ["V", "2d", "1/3", "2/3", 0.7616], ["O", "2d", "1/3", "2/3", 0.9666], ["O", "6i", 0.182, 0.818, 0.6872]], "relaxed_in": "r²SCAN", "starting_structure": "a calculated one from the Alexandria database"}, "ground_state": {"method": "r²SCAN", "program": "dft", "energy_above_hull_meV_per_atom": 0, "magnetic_order": "none"}, "notes_on_the_results": {"notes": ["Two bands meet at the conduction bottom, to within 5 meV.", "The valence band comes within 0.02 eV of its top at Γ too."], "on_the_method": {"known_error": "We have no test on bands as narrow as its holes', whose masses depend strongly on the functional, and whose real carriers often hop as small polarons, while in our tests the electrons' masses of 12 semiconductors were 8% off HSE06's."}}, "run_times": {"this_property": ["r²SCAN single point with band energies, 2 runs (14 atoms, 36 k-points): 27 s (bands at 31 k-points) and 29 s (bands at 29 k-points) on 4 vCPUs (Intel Xeon).", "r²SCAN single point with band energies, 3 runs (14 atoms, 36 k-points): from 10 s (bands at 194 k-points) to 17 s (bands at 320 k-points) on 16 vCPUs (AMD EPYC), summing to 40 s.", "BoltzTraP2, band interpolation and Boltzmann transport (14 atoms, 10 bands, 222 irreducible k-points): 7 s on 4 vCPUs (Intel Xeon).", "Together these used 15 vCPU-minutes."]}}